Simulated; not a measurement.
{"formula": "SrZnCo(PO4)2", "space_group": "P-1", "property": "refractive index and optical absorption", "method": {"name": "r²SCAN+U by independent particles, moved to HSE06's gap, without excitons, local fields, phonons or spin–orbit coupling", "program": "dft", "known_error": "We have no test on magnets, and in our tests on 54 other crystals with direct gaps over 1.2 eV, it missed the refractive index measured below the gap by 3% on average."}, "notes": ["In a magnet one shift for all transitions is crude, and those within an ion's own shell, which colour many such crystals, are missing.", "The onsets share the error of HSE06's gap. In our tests on 44 magnetic insulators of 3d metals, HSE06 missed the measured gap, mostly an edge of absorption, by 0.7 eV on average, and was usually too wide.", "The remaining notes are on the crystal's structure and ground state.", "In our tests on oxides, the gap in r²SCAN with a U missed measured ones by 0.5 eV on average, and was about as often too wide as too narrow.", "r²SCAN+U can choose the wrong magnetic order, or give one to a crystal that really has none."], "caution": "Some of these results are doubtful; see the notes after them.", "structure": {"cell": {"a": 5.443, "b": 6.843, "c": 9.306, "alpha": 110.42, "beta": 101.87, "gamma": 98.04}, "sites": [["Sr", "2i", 0.2428, 0.2981, 0.0498], ["Zn", "2i", 0.0114, 0.1137, 0.3586], ["Co", "2i", 0.3628, 0.6502, 0.4417], ["P", "2i", 0.1594, 0.4776, 0.6994], ["P", "2i", 0.3977, 0.922, 0.2323], ["O", "2i", 0.0067, 0.2449, 0.5837], ["O", "2i", 0.0468, 0.3852, 0.3106], ["O", "2i", 0.1992, 0.9469, 0.1014], ["O", "2i", 0.2608, 0.5034, 0.8701], ["O", "2i", 0.3275, 0.0278, 0.7865], ["O", "2i", 0.336, 0.6978, 0.2334], ["O", "2i", 0.3736, 0.0869, 0.3929], ["O", "2i", 0.3818, 0.5487, 0.6345]], "relaxed_in": "r²SCAN+U (U = 2.3 eV on Co)", "starting_structure": "a calculated one from the Materials Project"}, "values": {"refractive_index_at_long_wavelengths": 1.7, "electronic_permittivity": 2.9, "refractive_index_at_589_nm": 1.72, "refractive_index_at_589_nm_by_polarisation": {"at 21° from b": 1.7, "at 18° from c": 1.72, "at 37° from a": 1.74}, "birefringence_at_long_wavelengths": 0.033, "birefringence_at_589_nm": 0.035, "abbe_number": 64, "onset_of_direct_absorption_at_1_per_μm_eV": 4.73, "onset_above_band_gap_eV": 0.02, "onset_of_direct_absorption_at_10_per_μm_eV": 6.92, "direct_absorption_at_589_nm_per_μm": 0, "efficiency_of_an_ideal_solar_cell_0.5_μm_thick_by_direct_absorption_percent": 0.0}, "ground_state": {"method": "r²SCAN+U", "program": "dft", "energy_above_hull_meV_per_atom": 10, "magnetic_order": "antiferromagnetic"}, "notes_on_the_results": {"notes": ["Every transition is moved up by 1.16 eV, which makes the least direct gap 4.72 eV, as in HSE06. That is also its band gap, to within 0.02 eV.", "The transition across r²SCAN+U's least direct gap is weak: its Kane energy 2|p|²/m is 0.01 eV, as a mean over polarisations. No transition at that point up to 3.0 eV higher has a mean Kane energy of 1 eV.", "Some polarisation reaches 1 per μm at 4.72 eV, but from 4.79 to 4.99 eV none does, and only at 5.76 eV do they all. The first polarisation lies at 26° from b and the last at 34° from b, 36° apart. In between, the strongest absorption falls back to 0.08 per μm, at 4.83 eV.", "A weaker band lies below the main absorption, and the onset at 1 per μm may be either's."]}, "run_times": {"this_property": ["HSE06 single point with band energies (52 atoms, 8 k-points, bands at 4 k-points, spin-polarised): 90 s on 32 vCPUs (AMD EPYC).", "r²SCAN+U single point with independent-particle optics, 2 runs (52 atoms, 80 k-points, spin-polarised): 4.0 min (1 k-point for the optics, 124 empty bands) and 63 min (180 empty bands) on 16 vCPUs (AMD EPYC).", "Together these used 19 vCPU-hours."]}}